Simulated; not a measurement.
{"formula": "MgZn2In", "space_group": "Amm2", "property": "orbital make-up of the electronic states", "method": {"name": "r²SCAN, with Löwdin's projections of the states", "program": "our DFT code", "known_error": "In our tests on 61 crystals, our DFT code and VASP agreed within 0.05 eV on a centre and 1 point on a share nine times in ten, but another choice of orbitals often changes a share by 10 to 60% of itself, and typically moves a centre by 0.1 eV, or by 0.3 for an early metal's d and 0.7 for a metal's p."}, "notes": ["Our DFT code projects the states on free atoms' orbitals, made orthogonal by Löwdin's method, and our own script averages over energy, so counts and shares are approximate.", "A shell's centre is the mean energy of the middle 80% of its filled states, over all its element's atoms, and its marks are the means around their 10% and 90% points. Its count includes its share of the bonds, so a formally empty shell has one too.", "In our tests against measurement (in arXiv:1505.05245 and arXiv:2007.11150), r²SCAN put the d states of Zn and Cd 1.6 to 3.2 eV too high.", "Energies are from the Fermi level, and states are counted down to −17 eV. A shell may have gaps between its marks, so its centre is a mean and needn't be a level. Weight in a distant band can pull a mark far out, and the centre too.", "Densities of states are of both spins, and are converged to about 5%, except beside narrow peaks and in dips. Those at the Fermi level are averaged over about 0.1 eV, so beside a steep edge they take in its tail.", "These states are calculated without spin–orbit coupling, which would split In 5p."], "caution": "Some of these results are doubtful; see the notes after them.", "values": {"filled_shells": {"Zn 3d": {"electrons_per_atom": 10.0, "centre_eV": -7.84, "lower_mark_eV": -8.2, "upper_mark_eV": -7.5}, "In 5s": {"electrons_per_atom": 1.6, "centre_eV": -5.6, "lower_mark_eV": -9.0, "upper_mark_eV": -1.6}, "In 5p": {"electrons_per_atom": 3.1, "centre_eV": -3.44, "lower_mark_eV": -7.5, "upper_mark_eV": -0.8}}, "states_at_the_fermi_level_per_eV_per_atom": 0.27, "mean_states_per_eV_per_atom_in_ranges_from_the_fermi_level": {"−1.5 to 0 eV": 0.31, "−0.3 to 0 eV": 0.28, "0 to 0.3 eV": 0.28, "0 to 1.5 eV": 0.32}, "shares_at_the_fermi_level_percent": {"In 5p": 31, "In 5s": 9, "Zn 3d": 1, "the rest": 59}, "states_at_the_fermi_level_per_eV_per_atom_of_its_element": {"Zn 3d": 0.007, "In 5s": 0.097, "In 5p": 0.34}}, "structure": {"cell": {"a": 4.256, "b": 3.504, "c": 10.16}, "sites": [["Mg", "2a", 0, 0, 0], ["Zn", "2a", 0, 0, 0.2747], ["Zn", "2b", 0.5, 0, 0.4117], ["In", "2b", 0.5, 0, 0.6824]], "relaxed_in": "r²SCAN", "starting_structure": "a calculated one from the Alexandria database"}, "ground_state": {"method": "r²SCAN", "program": "our DFT code", "energy_above_hull_meV_per_atom": 99, "magnetic_order": "none"}, "notes_on_the_results": {"notes": ["Within 1.5 eV of the Fermi level the density of states, per eV and atom and averaged over about 0.1 eV, is highest (0.35) at +1.45 eV. Within 1.5 eV of the Fermi level it is lowest (0.27) at the Fermi level.", "The rest of the states lies in shells that aren't named, such as most elements' outer s, or in no orbital, as between the atoms. At the Fermi level it is so large that the named shells are a poor description. Most metals' empty p shells aren't projected on, so their neighbours' counts and shares take in part of that weight."]}, "run_times": {"this_property": ["Our DFT code, r²SCAN single point with density of states (4 atoms, 968 k-points, 6,400-point k-mesh for the density of states): 35 s on 16 vCPUs (Intel Xeon)."]}}